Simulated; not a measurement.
{"formula": "C14H14Cl2Zr", "space_group": "C2/c", "property": "electric field gradients and quadrupole couplings", "method": {"name": "r²SCAN+rVV10", "program": "dft", "known_error": "In our tests on 74 crystals, 83 quadrupole couplings of various elements lay typically 10% from the measured ones, and within 25% four times in five, though small ones can be far off."}, "notes": ["The gradients are for atoms at rest. Vzz is the tensor's principal value of largest size. A coupling is the size of eQVzz/h, for the isotope's tabulated quadrupole moment Q (Stone, IAEA, INDC(NDS)-0833, 2021). A site's number counts its element's sites in the structure's order.", "Our tests had no ²H. Where water or a CH₃, NH₃ or NH₄ group turns, a measured coupling is an average, and can be far smaller.", "The remaining notes are on the crystal's structure and ground state.", "In a crystal of molecules, the gap in r²SCAN+rVV10 was typically 35 to 45% narrower than by G₀W₀ in our tests."], "caution": "Some of these results are doubtful; see the notes after them.", "values": {"sites": {"Zr": {"Vzz_1e21_V_per_m2": 1.31, "asymmetry": 0.43, "isotope": "91Zr", "quadrupole_coupling_size_MHz": 5.58, "highest_NQR_line_MHz": 1.62}, "C1": {"Vzz_1e21_V_per_m2": 2.03, "asymmetry": 0.25}, "C2": {"Vzz_1e21_V_per_m2": 2.58, "asymmetry": 0.19}, "C3": {"Vzz_1e21_V_per_m2": 2.62, "asymmetry": 0.32}, "C4": {"Vzz_1e21_V_per_m2": 2.17, "asymmetry": 0.16}, "C5": {"Vzz_1e21_V_per_m2": 2.42, "asymmetry": 0.31}, "C6": {"Vzz_1e21_V_per_m2": 2.67, "asymmetry": 0.65}, "C7": {"Vzz_1e21_V_per_m2": 2.64, "asymmetry": 0.41}, "H1": {"Vzz_1e21_V_per_m2": 2.95, "asymmetry": 0.05, "isotope": "2H", "quadrupole_coupling_size_MHz": 0.204, "highest_NQR_line_MHz": 0.155}, "H2": {"Vzz_1e21_V_per_m2": 2.92, "asymmetry": 0.05, "isotope": "2H", "quadrupole_coupling_size_MHz": 0.202, "highest_NQR_line_MHz": 0.154}, "H3": {"Vzz_1e21_V_per_m2": 2.85, "asymmetry": 0.05, "isotope": "2H", "quadrupole_coupling_size_MHz": 0.197, "highest_NQR_line_MHz": 0.15}, "H4": {"Vzz_1e21_V_per_m2": 2.87, "asymmetry": 0.07, "isotope": "2H", "quadrupole_coupling_size_MHz": 0.198, "highest_NQR_line_MHz": 0.152}, "H5": {"Vzz_1e21_V_per_m2": 2.91, "asymmetry": 0.06, "isotope": "2H", "quadrupole_coupling_size_MHz": 0.201, "highest_NQR_line_MHz": 0.153}, "H6": {"Vzz_1e21_V_per_m2": 2.95, "asymmetry": 0.06, "isotope": "2H", "quadrupole_coupling_size_MHz": 0.204, "highest_NQR_line_MHz": 0.156}, "H7": {"Vzz_1e21_V_per_m2": 2.9, "asymmetry": 0.06, "isotope": "2H", "quadrupole_coupling_size_MHz": 0.2, "highest_NQR_line_MHz": 0.153}, "Cl": {"Vzz_1e21_V_per_m2": 8.31, "asymmetry": 0.84, "Vzz_axis": "towards a neighbouring Zr", "isotope": "35Cl", "quadrupole_coupling_size_MHz": 16.4, "highest_NQR_line_MHz": 9.12}}}, "structure": {"cell": {"a": 14.402, "b": 6.576, "c": 14.064, "beta": 103.25}, "sites": [["Zr", "4e", 0, 0.2176, 0.25], ["C", "8f", 0.039, 0.4626, 0.3879], ["C", "8f", 0.0674, 0.272, 0.4311], ["C", "8f", 0.1004, 0.4888, 0.8252], ["C", "8f", 0.1452, 0.1989, 0.3947], ["C", "8f", 0.1645, 0.3485, 0.3281], ["C", "8f", 0.194, 0.0069, 0.4205], ["C", "8f", 0.2244, 0.4554, 0.1028], ["H", "8f", 0.0181, 0.4428, 0.599], ["H", "8f", 0.0354, 0.1917, 0.4824], ["H", "8f", 0.0978, 0.3511, 0.7827], ["H", "8f", 0.1594, 0.099, 0.9608], ["H", "8f", 0.1885, 0.4397, 0.6419], ["H", "8f", 0.1916, 0.3083, 0.0842], ["H", "8f", 0.219, 0.3384, 0.2869], ["Cl", "8f", 0.0901, 0.0267, 0.6743]], "relaxed_in": "r²SCAN+rVV10", "starting_structure": "a measured one from the Crystallography Open Database"}, "ground_state": {"method": "r²SCAN+rVV10", "program": "dft", "energy_above_hull_meV_per_atom": 157, "magnetic_order": "none"}, "notes_on_the_results": {"notes": ["By Löwdin's projections, Cl's p orbital along the axis of Vzz holds 1.72 electrons, and the two across it 1.89 each on average. These counts move charge from anions to cations, so they compare only between sites with like neighbours, and to about 0.03 electron. In our tests an imbalance of under 0.2 electron followed the gradient poorly.", "Where the asymmetry is near 1, Vzz's sign and axis say little."]}, "run_times": {"this_property": ["r²SCAN+rVV10 single point with electric field gradients (62 atoms, 72 k-points): 36 s on 16 vCPUs (Intel Xeon).", "r²SCAN+rVV10 single point (62 atoms, 72 k-points): 44 s on 16 vCPUs (Intel Xeon).", "Together these used 21 vCPU-minutes."]}}